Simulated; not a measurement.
{"formula": "RbAg2F4", "space_group": "C2/c", "property": "effective masses", "method": {"name": "r²SCAN without spin–orbit coupling or phonons, as the bare bands' conductivity masses, averaged over each edge's carriers at 300 K", "program": "The DFT code and BoltzTraP2 26.3.1"}, "notes": ["A carrier's mass is the harmonic mean over directions.", "The distance to the next band is the least at one k-point, among the states within 0.1 eV of the edge.", "The moments are held in their order, which a real crystal may have lost at 300 K. Another order, even of nearly the same energy, can halve or double a heavy mass.", "The remaining notes are on the crystal's structure and ground state.", "r²SCAN can choose the wrong magnetic order, or give one to a crystal that really has none."], "caution": "Some of these results are doubtful; see the notes after them.", "values": {"electron_mass_mₑ": 13, "electron_masses_by_direction_mₑ": {"at 10° from the normal to the ab plane": 10, "along b": 11, "at 10° from a": 20}, "electron_density_of_states_mass_mₑ": 9.5, "effective_density_of_conduction_states_at_300_K_per_cm3": 7.4e+20, "distance_to_the_next_conduction_band_of_its_spin_eV": 0.0, "hole_mass_mₑ": 18, "hole_masses_by_direction_mₑ": {"along b": 12, "at 11° from the normal to the bc plane": 18, "at 11° from c": 32}, "hole_density_of_states_mass_mₑ": 17, "effective_density_of_valence_states_at_300_K_per_cm3": 1.8e+21, "distance_to_the_next_valence_band_of_its_spin_eV": 0.0}, "structure": {"cell": {"a": 8.715, "b": 11.734, "c": 6.057, "beta": 128.9}, "sites": [["Rb", "4e", 0, 0.38, 0.25], ["Ag", "4a", 0, 0, 0], ["Ag", "4c", 0.25, 0.25, 0], ["F", "8f", 0.1134, 0.1836, 0.5942], ["F", "8f", 0.2126, 0.4176, 0.8501]], "relaxed_in": "r²SCAN", "starting_structure": "a calculated one from the Alexandria database"}, "ground_state": {"method": "r²SCAN", "program": "dft", "energy_above_hull_meV_per_atom": 45, "magnetic_order": "antiferromagnetic", "kind_of_order_is_decided_in_this_method": false}, "notes_on_the_results": {"notes": ["The gap of these bands, 0.51 eV, is well under HSE06's, 1.75, so their edges may be other states than the real ones, or have other shapes.", "The magnetic cell is twice as large as the crystal's primitive cell. That folds the bands, so the next band can be the same one, brought from another wavevector.", "The remaining notes are on the crystal's structure and ground state.", "The crystal's relaxation began in space group I4_1/a with 14 atoms in the primitive cell, and didn't keep that symmetry.", "Against the structure on which the magnetic orders were first compared, the lowest one's relaxation strains the crystal by up to 8.0% and shifts atoms by up to 0.13 Å.", "Without a U, the gap in r²SCAN of a compound with moments on an open d shell can be several times too narrow."], "on_the_method": {"known_error": "We have no test on magnets or on bands as narrow as its electrons' and holes', whose masses depend strongly on the functional, and whose real carriers often hop as small polarons."}}, "run_times": {"this_property": ["r²SCAN single point with band energies, 5 runs (28 atoms, 216 k-points, spin-polarised): from 85 s (bands at 2 k-points) to 8.4 min (bands at 320 k-points) on 16 vCPUs (Intel Xeon), summing to 23 min.", "BoltzTraP2, band interpolation and Boltzmann transport (28 atoms, 12 bands, 238 irreducible k-points): 5 s on 4 vCPUs (AMD EPYC).", "Together these used 6.1 vCPU-hours."]}}